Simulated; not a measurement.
{"formula": "FeB", "space_group": "Pnma", "property": "the elastic constants, and the bulk, shear and Young's moduli", "method": {"name": "small strains, starting from the crystal as relaxed in r²SCAN", "program": "our DFT code", "run_in": "r²SCAN", "as_run": ["Our DFT code strained the relaxed crystal, in r²SCAN."], "in_general": "The cell is strained slightly along each independent direction, its atoms are relaxed, and the elastic constants are read from the stresses, in the ground state's own method and magnetic order. The moduli are Hill's means for a dense polycrystal at 0 K. They say how a perfect crystal gives at first, and nothing of when it yields or breaks. Our DFT code, VASP or ABINIT gives the forces and stresses, and our own scripts fit the constants to them. Outside our DFT code they also relax the atoms, and they correct VASP's stress for its cutoff."}, "notes": ["Our DFT code strained the relaxed crystal, in r²SCAN."], "structure": {"cell": {"a": 5.488, "b": 2.926, "c": 4.05}, "sites": [["Fe", "4c", 0.1806, 0.25, 0.1207], ["B", "4c", 0.0357, 0.25, 0.6156]], "relaxed_in": "r²SCAN", "starting_structure": "a measured one from the Crystallography Open Database"}, "values": {"bulk_modulus_in_GPa": 237, "shear_modulus_in_GPa": 165, "Young's_modulus_in_GPa": 401}, "notes_on_the_results": {"notes": ["Elastic constants in GPa (atoms relaxed under strains of about 2%, x along a and y in the plane of a and b, averaged over magnetic domains): C₁₁ = 360, C₁₂ = 175, C₁₃ = 124, C₂₂ = 496, C₂₃ = 120, C₃₃ = 458, C₄₄ = 191, C₅₅ = 155, C₆₆ = 194.", "A polycrystal, by Hill's mean: bulk modulus 237 GPa, shear modulus 165 GPa, Young's modulus 401 GPa, Poisson's ratio 0.22."]}, "run_times": {"this_calculation": ["Our DFT code, r²SCAN relaxation in a fixed cell for the elastic constants, 9 runs (16 atoms, 1,330 k-points, spin-polarised): from 4.6 min (6 steps) to 14 min (4 steps) on 16 vCPUs, summing to 73 min."]}}